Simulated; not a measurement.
{"formula": "MnIn2VCl6", "space_group": "P-1", "property": "relaxed structure and formation energy", "method": {"name": "r²SCAN+U (U = 1.7 eV on Mn and 1 eV on V)", "program": "dft", "known_error": "On oxides and halides with a U in our tests, it missed measured formation enthalpies by 0.03 eV per atom and volumes by 1% on average. Its competing phases and elements may have used any of our builds. Put on one zero, their energies agreed within 0.13 meV per atom in nine of ten, but about one magnetic run in fifty ended in another state."}, "notes": ["A learned potential took the relaxation's first steps, and DFT finished it. No distortion of lower symmetry was looked for, except any that an order of spins or orbitals brings, so the crystal may be unstable against one.", "The hull is built from a list of measured and predicted phases of these elements, in the same method. Most of those were relaxed by a learned potential and then loosely by DFT, which in a few left the potential's cell as it was.", "The energies of the metals with a U, and of O₂, F₂ and Cl₂, each have a shift that is fitted to measured formation enthalpies.", "A label such as Cl1 counts that element's sites, in the structure's order.", "The formation energy is relative to Mn's fitted energy, tetragonal In, V's fitted energy and Cl₂'s fitted energy.", "Our list of phases has no other structure of this formula, so none was compared.", "In our tests on five chlorides and bromides, the gap in r²SCAN with a U was up to 1.5 eV too narrow.", "r²SCAN+U can choose the wrong magnetic order, or give one to a crystal that really has none."], "values": {"formation_energy_eV_per_atom": -1.336, "energy_above_hull_meV_per_atom": 31, "band_gap_eV": 2.48, "gap_is_direct": false, "least_direct_gap_eV": 2.53, "density_g_per_cm3": 3.67, "volume_Å3_per_atom": 24.83, "magnetic_order": "ferromagnetic", "kind_of_order_is_decided_in_this_method": true, "net_moment_μB_per_formula_unit": 8.0, "dimensions_of_bonding": 3, "is_polar": false, "nearest_neighbours_Å": {"V–Cl": 2.5, "Mn–Cl": 2.52, "In–Cl": 3.24}, "neighbours": {"Mn": "6 Cl (4 at 2.52 and 2 at 2.57 Å) [MnCl₆ octahedron]", "In": "12 Cl at 3.24 to 3.88 Å [distorted InCl₁₂ cuboctahedron]", "V": "6 Cl (4 at 2.50 and 2 at 2.52 Å) [VCl₆ octahedron]", "Cl1": "1 V at 2.50 Å, 1 Mn at 2.52 Å (V–Cl–Mn 160°) and 4 In (2 at 3.25 and 2 at 3.87 Å)", "Cl2": "1 V at 2.52 Å, 1 Mn at 2.57 Å (V–Cl–Mn 176°) and 4 In at 3.40 to 3.59 Å", "Cl3": "1 V at 2.50 Å, 1 Mn at 2.52 Å (V–Cl–Mn 159°) and 4 In (2 at 3.24 to 3.27 and 2 at 3.85 to 3.88 Å)"}, "lowest_mixture_of_other_formulas": [{"formula": "MnInCl3", "space_group": "Pnma", "share_of_atoms": 0.5, "formation_energy_eV_per_atom": -1.378, "structure_is_by_analogy": true}, {"formula": "VCl2", "space_group": "P-3m1", "share_of_atoms": 0.3, "formation_energy_eV_per_atom": -1.615, "structure_is_from": "the Materials Project"}, {"formula": "InCl", "space_group": "P2_13", "share_of_atoms": 0.2, "formation_energy_eV_per_atom": -0.968, "structure_is_from": "the Materials Project"}], "energy_above_that_mixture_meV_per_atom": 31}, "structure": {"cell": {"a": 6.988, "b": 6.99, "c": 7.081, "alpha": 60.52, "beta": 60.49, "gamma": 89.95}, "sites": [["Mn", "1a", 0, 0, 0], ["In", "2i", 0.2458, 0.7449, 0.5003], ["V", "1e", 0.5, 0.5, 0], ["Cl", "2i", 0.2058, 0.2958, 0.0003], ["Cl", "2i", 0.2442, 0.261, 0.4957], ["Cl", "2i", 0.302, 0.8002, 0.9877]], "relaxed_in": "r²SCAN+U (U = 1.7 eV on Mn and 1 eV on V)", "before_relaxation": {"source": "a calculated one from the Open Quantum Materials Database", "space_group": "R-3", "cell": {"a": 7.035, "c": 17.099}, "sites": [["Mn", "3a", 0, 0, 0], ["In", "6c", 0, 0, 0.2494], ["V", "3b", 0, 0, 0.5], ["Cl", "18f", 0.0013, 0.4597, 0.2496]]}}, "notes_on_the_results": {"notes": ["The crystal's relaxation began in space group R-3 with 10 atoms in the primitive cell, and didn't keep that symmetry.", "Through its 6 Cl, Mn shares faces with 8 In, and corners with 6 V. Through its 12 Cl, In shares faces with 4 Mn, 6 In and 4 V, and corners with 12 In. Through its 6 Cl, V shares faces with 8 In, and corners with 6 Mn.", "Occupations of the d shells' natural orbitals, out of 1 for each spin, with U = 1.7 eV on Mn and 1 eV on V: Mn, majority 1.00 × 3, 0.99 × 2 and minority 0.09, 0.08, 0.03 × 3; V, majority 0.99 × 3, 0.16, 0.15 and minority 0.11 × 2, 0.03 × 3.", "The band gap is indirect, from the zone-boundary point k = (0.5, −0.5, 0) to the zone-boundary point k = (0, 0, 0.5). Both edges of the gap belong to the majority spin. The least direct gap within one spin lies at the zone-boundary point k = (0.5, −0.5, 0). Here k is in the reciprocal axes of the conventional cell."]}, "run_times": {"relaxation_and_ground_state": ["The learned potential PET-OMat, first guess at the structure, which DFT may not use (10 atoms): 9 s on 4 vCPUs (AMD EPYC).", "r²SCAN+U single point, 5 runs (spin-polarised): from 9 s (10 atoms, 3×3×3 k-mesh, light settings) to 15 s (10 atoms, 50 k-points) on 4 vCPUs (Intel Xeon), summing to 58 s.", "r²SCAN+U single point, 8 runs (spin-polarised): from 4 s (20 atoms, 16 k-points, light settings) to 20 s (10 atoms, 210 k-points) on 16 vCPUs, summing to 76 s.", "r²SCAN+U relaxation, 6 runs (spin-polarised): from 11 s (10 atoms, 6×6×6 k-mesh, 2 steps) to 4.9 min (40 atoms, 54 k-points, 8 steps) on 16 vCPUs, summing to 8.0 min.", "r²SCAN+U single point with band energies, 2 runs (10 atoms, 210 k-points, spin-polarised): 11 s (bands at 21 k-points) and 47 s (bands at 113 k-points) on 16 vCPUs.", "Together these used 2.8 vCPU-hours."]}}